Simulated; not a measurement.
{"formula": "CrRh2Zn", "space_group": "P4/mmm", "property": "Bader charges", "method": {"name": "r²SCAN, with Bader's analysis of the density", "program": "our DFT code", "known_error": "In our tests on over 100 crystals, our DFT code's and VASP's mean charges of an element differed by 0.01 e in the median, and by about 0.3 e at most, in perchlorates, where our DFT code's match a calculation with all the electrons."}, "notes": ["A Bader charge is not an oxidation state: in a salt it's usually smaller, and in an alloy it also counts how the atoms share the space.", "Our own script averages the atoms' charges, and gives any maximum of the density on a bond between two like atoms of a non-metal or metalloid to those atoms.", "Electrons between the atoms, as in an electride, count as an atom's unless the density has a maximum there.", "The remaining notes are on the crystal's structure and ground state.", "r²SCAN puts the magnetic metals Cr, Fe and Co too low in energy beside many of their compounds, so one that has been made can seem unstable, most of all where that element is among its competing phases.", "r²SCAN can give a metal moments that are too large, or that the real one lacks, and can choose the wrong order."], "caution": "The crystal's structure or ground state is in some doubt; see the notes after the results.", "structure": {"cell": {"a": 3.003, "c": 5.965}, "sites": [["Cr", "1a", 0, 0, 0], ["Rh", "2h", 0.5, 0.5, 0.2475], ["Zn", "1b", 0, 0, 0.5]], "relaxed_in": "r²SCAN", "starting_structure": "a calculated one from the Alexandria database"}, "values": {"mean_charges_e": {"Cr": 0.99, "Rh": -0.7, "Zn": 0.4}, "mean_basin_volumes_Å3": {"Cr": 9.7, "Rh": 16.7, "Zn": 10.7}}, "ground_state": {"method": "r²SCAN", "program": "our DFT code", "energy_above_hull_meV_per_atom": 12, "magnetic_order": "antiferromagnetic"}, "notes_on_the_results": {"notes": ["The remaining notes are on the crystal's structure and ground state.", "The crystal lies 12 meV per atom above another structure of this formula, one built by analogy in space group Fm-3m.", "In its magnetic order, a distortion strains the crystal by up to 1.7%, which is averaged out in the structure that is given."]}, "run_times": {"this_property": ["Our DFT code, r²SCAN single point with Bader charges (8 atoms, 792 k-points, spin-polarised): 23 s on 16 vCPUs (AMD EPYC)."]}}